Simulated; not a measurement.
{"formula": "Ba3SnO", "space_group": "Pm-3m", "property": "core-level shift in X-ray photoemission", "of": {"line": "Ba 3d", "reference": "barium, in space group 229"}, "method": {"name": "r²SCAN without spin–orbit coupling, with a core electron lifted to the Fermi level on one atom in a supercell of 40 atoms, and the valence electrons relaxed (ΔSCF). Our own script subtracts the reference crystal's result", "program": "VASP 6.6.1", "known_error": "In our tests on 43 lines of metals it missed the measured shifts by 0.3 eV on average, and Pd's and Pt's in intermetallics were about 0.6 too high."}, "notes": ["A positive shift is a higher binding energy than the reference's. The initial-state part is from the level's depth in the ground state, and the screening part is positive where the hole is screened less well than in the reference. Satellites, vibrations and surfaces are left out.", "The level's depth is from the crystal's own cell, and the screening part from two runs of the supercell with the same settings, with the hole and without. There the hole's atom is a species of its own, and the others may have softer PAW files.", "The reference was calculated at its measured structure."], "caution": "The crystal's structure or ground state is in some doubt; see the notes after the results.", "structure": {"cell": {"a": 5.436}, "sites": [["Ba", "3c", 0, 0.5, 0.5], ["Sn", "1a", 0, 0, 0], ["O", "1b", 0.5, 0.5, 0.5]], "relaxed_in": "r²SCAN+rVV10", "starting_structure": "a measured one from the Crystallography Open Database"}, "values": {"binding_energy_from_the_fermi_level_eV": 780.22, "binding_energy_shift_eV": -0.28, "initial_state_part_eV": -0.72, "screening_part_eV": 0.44, "counted_from": "the Fermi level", "reference_counted_from": "the Fermi level"}, "ground_state": {"method": "r²SCAN+rVV10", "program": "our DFT code", "energy_above_hull_meV_per_atom": 0, "magnetic_order": "none"}, "notes_on_the_results": {"notes": ["The remaining notes are on the crystal's structure and ground state.", "The ground state's bands, in r²SCAN+rVV10, touch or overlap only slightly, and that functional can close a real gap."]}, "run_times": {"this_property": ["VASP, r²SCAN ground state with its core levels, 2 runs: 29 s (1 atom, 15×15×15 k-mesh) and 57 s (5 atoms, 9×9×9 k-mesh) on 16 vCPUs (Intel Xeon).", "VASP, r²SCAN ΔSCF core-level binding energy from a ground state and a core-hole run, 2 runs (3×3×3 k-mesh): 5.8 min (27 atoms) and 7.5 min (40 atoms) on 16 vCPUs (AMD EPYC).", "Together these used 3.9 vCPU-hours.", "Its runs, timed or not, include those on its reference."]}}